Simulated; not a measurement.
{"formula": "Cs2BeCrSe4", "space_group": "Fddd", "property": "magnetic ground state among collinear orders", "method": {"name": "r²SCAN+rVV10", "program": "dft", "known_error": "On insulators without a U in our tests, it told rightly whether a magnet has a net moment or is an antiferromagnet in 124 of 135, missed measured ordered moments by 0.4 μB on average, and gave an order to 9 of 22 that really have none. Its competing phases and elements may have used any of our builds. Put on one zero, their energies agreed within 0.13 meV per atom in nine of ten, but about one magnetic run in fifty ended in another state."}, "notes": ["The moments are spins alone, and a site's is that within a sphere whose radius is about 0.4 of its atom's shortest bond.", "Without a U, the gap in r²SCAN+rVV10 of a compound with moments on an open d shell can be several times too narrow."], "caution": "Some of these results are doubtful; see the notes after them.", "values": {"magnetic_order": "ferromagnetic", "kind_of_order_is_decided_in_this_method": false, "net_moment_μB_per_formula_unit": 2.0, "magnetisation_T": 0.093, "site_moments_μB": {"Cr": 2.03, "Se": -0.04}, "list_of_orders": [{"order": "parallel spins", "energy_meV_per_magnetic_atom": 0}, {"order": "spins opposed in none of the Cr–Cr pairs at 5.75 Å and half at 7.31 Å", "energy_meV_per_magnetic_atom": 0.6}, {"order": "spins opposed in all of the Cr–Cr pairs at 5.75 Å and 3/4 at 7.31 Å", "energy_meV_per_magnetic_atom": 0.8}, {"order": "spins opposed in none of the Cr–Cr pairs at 5.75 Å and all at 7.31 Å", "energy_meV_per_magnetic_atom": 1.0}]}, "structure": {"origin_choice": 2, "cell": {"a": 5.75, "b": 13.884, "c": 25.064}, "sites": [["Cs", "16g", 0.125, 0.125, 0.447], ["Be", "8a", 0.125, 0.125, 0.125], ["Cr", "8b", 0.125, 0.125, 0.625], ["Se", "32h", 0.1193, 0.2862, 0.324]], "relaxed_in": "r²SCAN+rVV10", "starting_structure": "a calculated one from the Alexandria database"}, "ground_state": {"method": "r²SCAN+rVV10", "program": "dft", "energy_above_hull_meV_per_atom": 36}, "notes_on_the_results": {"notes": ["By their coarse meshes of k-points, the list's energies can be several meV off.", "The magnetic order is undecided, since the lowest states are too close to rank with confidence. One of them has opposed spins and no net moment, and the values are for another.", "This is the lowest state found from six collinear starts. The list's distances and energies, per Cr, are from rougher runs with fewer k-points, on the structure relaxed from parallel spins. With the full k-points, and relaxed only where that promised a gain, the best other state lies 0.6 meV per Cr higher. In the rougher runs, an opposed order at +0.8 meV per Cr has a gap in r²SCAN+rVV10 that is 0.27 eV wider than parallel spins'. The list leaves out further states, from +1.4 up."]}}